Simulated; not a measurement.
{"formula": "Y2Al3", "space_group": "Immm", "property": "orbital make-up of the electronic states", "method": {"name": "r²SCAN, with Löwdin's projections of the states", "program": "our DFT code", "known_error": "In our tests on 61 crystals, our DFT code and VASP agreed within 0.05 eV on a centre and 1 point on a share nine times in ten, but another choice of orbitals often changes a share by 10 to 60% of itself, and typically moves a centre by 0.1 eV, or by 0.3 for an early metal's d and 0.7 for a metal's p."}, "notes": ["Our DFT code projects the states on free atoms' orbitals, made orthogonal by Löwdin's method, and our own script averages over energy, so counts and shares are approximate.", "A shell's centre is the mean energy of the middle 80% of its filled states, over all its element's atoms, and its marks are the means around their 10% and 90% points. Its count includes its share of the bonds, so a formally empty shell has one too.", "Energies are from the Fermi level, and states are counted down to −17 eV. A shell may have gaps between its marks, so its centre is a mean and needn't be a level. Weight in a distant band can pull a mark far out, and the centre too.", "Densities of states are of both spins, and are converged to about 5%, except beside narrow peaks and in dips. Those at the Fermi level are averaged over about 0.1 eV, so beside a steep edge they take in its tail.", "The rest of the states lies in shells that aren't named, such as most elements' outer s, or in no orbital, as between the atoms. Most metals' empty p shells aren't projected on, so their neighbours' counts and shares take in part of that weight.", "The d shell of Y is wide enough to take in part of the neighbours' states, so its weight in the filled states and at the Fermi level can be too high."], "caution": "The crystal's structure or ground state is in some doubt; see the notes after the results.", "values": {"filled_shells": {"Y 4d": {"electrons_per_atom": 2.1, "centre_eV": -1.52, "lower_mark_eV": -5.0, "upper_mark_eV": -0.2}, "Al 3p": {"electrons_per_atom": 2.3, "centre_eV": -2.53, "lower_mark_eV": -6.1, "upper_mark_eV": -0.6}}, "states_at_the_fermi_level_per_eV_per_atom": 0.58, "mean_states_per_eV_per_atom_in_ranges_from_the_fermi_level": {"−1.5 to 0 eV": 0.71, "−0.3 to 0 eV": 0.62, "0 to 0.3 eV": 0.66, "0 to 1.5 eV": 0.47}, "shares_at_the_fermi_level_percent": {"Y 4d": 58, "Al 3p": 33, "the rest": 9}, "states_at_the_fermi_level_per_eV_per_atom_of_its_element": {"Y 4d": 0.85, "Al 3p": 0.32}}, "structure": {"cell": {"a": 4.198, "b": 5.847, "c": 9.282}, "sites": [["Y", "4i", 0, 0, 0.2915], ["Al", "2b", 0, 0.5, 0.5], ["Al", "4g", 0, 0.2721, 0]], "relaxed_in": "r²SCAN", "starting_structure": "a calculated one from the Alexandria database"}, "ground_state": {"method": "r²SCAN", "program": "our DFT code", "energy_above_hull_meV_per_atom": 71, "magnetic_order": "ferromagnetic"}, "notes_on_the_results": {"notes": ["Within 1.5 eV of the Fermi level the density of states, per eV and atom and averaged over about 0.1 eV, is highest (0.82) at −0.35 eV. It stays above half of that from −2.23 to +0.83 eV, which reaches beyond those 1.5 eV. Within 1.5 eV of the Fermi level it is lowest (0.31) at +1.05 eV.", "The remaining notes are on the crystal's structure and ground state.", "Another structure of this formula, one from Alexandria in space group Fdd2, lies 26 meV per atom below the crystal.", "DFT often gives a metal weak moments that the real one lacks, so this one's may not be real."]}, "run_times": {"this_property": ["Our DFT code, r²SCAN single point with density of states (5 atoms, 9×9×9 k-mesh, 17×17×17 k-mesh for the density of states, spin-polarised): 43 s on 16 vCPUs (Intel Xeon)."]}}